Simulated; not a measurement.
{"material": "Pm-3m BaMoO₃(100) on Fd-3m LaRu₂(100)", "family": "joints between two conductors", "design": {"substrate": "LaRu2", "film": "BaMoO3", "fit": 1}, "method": "One abrupt interface between two stoichiometric slabs in vacuum, at 0 K, with the film strained to the substrate. Each crystal was relaxed beforehand in r²SCAN+rVV10 in VASP. The learned potential PET-MAD ranked its faces and endings, and with D3 chose the arrangement, and but for a ferromagnet set the film's thinning and inner displacements and each slab's far face, which DFT holds as they are. r²SCAN+rVV10 in our DFT code (PAW, 480 eV, dipole correction) relaxed up to 6 Å on each side of the interface, and the same atoms of each slab alone, for up to three pairs of endings. The values are those of the pair with the highest work of separation less what its two cuts cost in the potential.", "check_against_measurements": {"summary": "The works were compared with published values for 30 pairs. The 6 pairs of solid elements, whose values rest on estimated surface energies, were 0.27 J/m² off (root mean square), but the 24 of a metal on a carbide, nitride or boride, mostly measured as liquid drops and then raised by 28% (the median by which the solid metals' calculated surface energies exceed their liquids' measured surface tensions), were 1.3 J/m² too high on average, and their differences hardly beat predicting none (1.15 against 1.26 J/m²). The work functions of 41 faces, nearly all of elements, were 0.31 eV off, and 0.11 eV too low on average. Works between other compounds, and the distance, are unchecked. About a fifth of the library was added after this comparison: most of its magnets, ordered alloys and semimetals, every crystal of over 24 atoms, and those with Pr, Nd or a noble gas.", "properties": {"work of separation": {"bar": "missed, with an error in a change of 1.18 J/m², against a bar of 0.45 and 1.44 for predicting no change", "least_change_taken_as_resolved": "1.45 J/m²"}, "contact potential": {"bar": "missed, with an error in a change of 0.41 eV, against a bar of 0.30 and 0.82 for predicting no change", "least_change_taken_as_resolved": "0.45 eV"}}}, "known_limit": "Where a line on other endings gives only their values, their warnings weren't printed. Such an ending may have a field, charge in its bands, next to no gap or rearranged atoms, as about half of those in a test of junctions did.", "warnings": ["Nothing tests whether the two crystals would react, or whether this interface could be grown. Other faces, endings or oxygen contents can give very different values."], "substrate": {"formula": "LaRu2", "space_group": "Fd-3m", "lattice_lengths_A": [7.657, 7.657, 7.657], "face": "(100)", "cells_in_the_ending": 1, "outer_planes_before_relaxing": "Ru₂, La at 1.0 Å, Ru₂ at 1.9 Å, La at 2.9 Å", "bare_work_function_eV": 3.71}, "film": {"formula": "BaMoO3", "space_group": "Pm-3m", "lattice_lengths_A": [4.03, 4.03, 4.03], "face": "(100)", "cells_in_the_ending": 1, "outer_planes_before_relaxing": "MoO₂, BaO at 2.0 Å", "bare_work_function_eV": 3.0}, "fit": "2 cells of BaMoO₃(100) on 1 of LaRu₂(100), with [01-1] along [011], in 29.3 Å² and 51 atoms; the film is strained by −5.0% and −5.0% in the plane and +4.7% along its normal", "values": {"work_of_separation_J_per_m2": 2.68, "shortest_distance_across_A": 2.07, "contact_potential_eV": -0.71}, "standard_errors": {}, "definitions": {"work_of_separation_J_per_m2": "The energy to part the interface into two relaxed slabs, with the film still strained.", "shortest_distance_across_A": "The shortest distance between an atom of the substrate and one of the film.", "contact_potential_eV": "The film's work function less the substrate's, on the bare faces that join."}, "search": ["the learned potential PET-MAD, with D3's dispersion, relaxed 48 placings of 6 pairs of endings, and has a work of separation of 2.75 J/m² for this one", "LaRu₂ ends, before relaxing and in one cell of its face, in Ru₂, La at 1.0 Å, Ru₂ at 1.9 Å, La at 2.9 Å", "BaMoO₃ ends, before relaxing and in one cell of its face, in MoO₂, BaO at 2.0 Å"], "other_endings": ["in the same DFT with LaRu₂ ending in Ru, La at 1.0 Å, Ru₂ at 1.9 Å, La at 2.9 Å, which ranks 0.18 J/m² behind: contact potential −0.18 eV and work of separation 2.65 J/m²", "in the same DFT with LaRu₂ ending in La, Ru₂ at 1.0 Å, La at 1.9 Å, Ru₂ at 2.9 Å, which ranks 0.36 J/m² behind: contact potential +0.37 eV and work of separation 2.27 J/m²"], "bonding": "shortest distance across 2.07 Å (O–Ru, the film's atom first); contacts within 1.17 times their covalent radii and 0.7 Å of both atoms' shortest: O–Ru 6.8 per nm² at 2.07–2.08 Å, Mo–Ru 13.6 per nm² at 2.62–2.65 Å, O–La 6.8 per nm² at 2.69–2.70 Å, Mo–La 3.4 per nm² at 3.03 Å", "structure": {"cell_A": [[5.415, 0.0, 0.0], [0.0, 5.415, 0.0], [0.0, 0.0, 38.4]], "symbols": "La Ru Ru La Ru Ru La Ru Ru La Ru Ru La Ru Ru La Ru Ru La Ru Ru Ba O Mo O O Ba O Mo O O Ba O Mo O O Ba O Mo O O Ba O Mo O O Ba O Mo O O", "substrate_atoms": 21, "positions_from_the_learned_potential_A": [[2.69, 5.4, 6.87], [5.4, 3.93, 7.9], [0.0, 1.44, 7.89], [2.71, 2.7, 8.79], [4.02, 5.4, 9.58], [1.4, 5.41, 9.58], [5.41, 2.7, 10.69], [2.7, 1.3, 11.62], [2.71, 4.08, 11.62], [0.0, 0.0, 12.52], [1.35, 2.71, 13.47], [4.06, 2.71, 13.47], [2.75, 0.0, 14.52], [0.05, 3.98, 15.43], [0.05, 1.4, 15.44], [2.77, 2.71, 16.32], [4.09, 5.4, 17.45], [1.12, 5.4, 17.36], [0.14, 2.7, 18.58], [2.72, 1.28, 19.05], [2.71, 4.08, 19.06], [1.17, 2.69, 31.52], [1.17, 5.4, 31.53], [1.17, 5.4, 29.42], [2.52, 1.34, 29.44], [5.23, 1.34, 29.44], [1.17, 2.69, 27.31], [1.17, 5.4, 27.28], [1.17, 5.4, 25.19], [2.52, 1.34, 25.18], [5.23, 1.33, 25.2], [1.16, 2.69, 23.08], [1.12, 5.39, 23.04], [1.16, 5.39, 20.83], [2.52, 1.33, 21.12], [5.25, 1.35, 20.91], [3.88, 5.4, 31.52], [3.88, 2.69, 31.53], [3.88, 2.69, 29.42], [5.23, 4.04, 29.44], [2.53, 4.04, 29.44], [3.88, 5.4, 27.31], [3.88, 2.69, 27.28], [3.88, 2.69, 25.21], [5.23, 4.04, 25.2], [2.52, 4.04, 25.18], [3.88, 5.4, 23.07], [3.92, 2.69, 23.11], [3.87, 2.69, 21.02], [5.24, 4.03, 20.91], [2.51, 4.04, 21.12]], "relaxed_positions_A": [[2.69, 5.4, 6.87], [5.4, 3.93, 7.9], [0.0, 1.44, 7.89], [2.71, 2.7, 8.79], [4.02, 5.4, 9.58], [1.4, 5.41, 9.58], [5.41, 2.7, 10.69], [2.7, 1.3, 11.62], [2.71, 4.08, 11.62], [0.0, 0.0, 12.52], [1.35, 2.71, 13.47], [4.06, 2.71, 13.47], [2.78, -0.0, 14.5], [0.1, 3.96, 15.43], [0.1, 1.42, 15.44], [2.78, 2.69, 16.34], [3.99, 5.4, 17.46], [1.05, 5.4, 17.3], [0.21, 2.69, 18.56], [2.72, 1.27, 19.14], [2.71, 4.11, 19.14], [1.15, 2.69, 31.61], [1.15, 5.4, 31.62], [1.15, 5.4, 29.51], [2.5, 1.34, 29.52], [5.21, 1.34, 29.52], [1.15, 2.69, 27.39], [1.15, 5.4, 27.37], [1.14, 5.4, 25.24], [2.5, 1.34, 25.24], [5.21, 1.34, 25.27], [1.15, 2.69, 23.12], [1.08, 5.4, 23.12], [1.12, 5.4, 20.82], [2.5, 1.32, 21.2], [5.24, 1.35, 20.87], [3.86, 5.4, 31.61], [3.86, 2.69, 31.62], [3.86, 2.69, 29.51], [5.21, 4.05, 29.52], [2.5, 4.05, 29.52], [3.85, 5.4, 27.39], [3.86, 2.69, 27.37], [3.86, 2.69, 25.26], [5.21, 4.05, 25.27], [2.5, 4.05, 25.24], [3.86, 5.4, 23.12], [3.92, 2.69, 23.16], [3.85, 2.69, 21.02], [5.23, 4.03, 20.87], [2.49, 4.06, 21.2]], "largest_force_eV_per_A": 0.02}, "run_times": ["structure search with the learned potential PET-MAD and D3 (51 atoms): 145 s on 16 vCPUs (AMD EPYC).", "r²SCAN+rVV10 relaxation of a slab in our DFT code, 4 runs (30 to 51 atoms): 142 to 868 s each on 16 vCPUs (AMD EPYC, Intel Xeon).", "r²SCAN+rVV10 single point of a slab in our DFT code, 4 runs (30 to 51 atoms): 54 to 597 s each on 16 vCPUs (AMD EPYC, Intel Xeon).", "r²SCAN+rVV10 relaxation of a slab in our DFT code, 3 runs (21 atoms): 44 to 50 s each on 16 vCPUs (AMD EPYC).", "r²SCAN+rVV10 single point of a slab in our DFT code, 3 runs (21 atoms): 40 to 53 s each on 16 vCPUs (Intel Xeon)."]}